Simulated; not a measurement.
{"formula": "Ni3Sn4", "space_group": "C2/m", "property": "the elastic constants, and the bulk, shear and Young's moduli", "method": {"name": "small strains, starting from the crystal as relaxed in r²SCAN+D3", "program": "our DFT code", "run_in": "r²SCAN+D3", "as_run": ["Our DFT code strained the relaxed crystal, in r²SCAN+D3."], "in_general": "The cell is strained slightly along each independent direction, its atoms are relaxed, and the elastic constants are read from the stresses, in the ground state's own method and magnetic order. The moduli are Hill's means for a dense polycrystal at 0 K. They say how a perfect crystal gives at first, and nothing of when it yields or breaks. Our DFT code, VASP or ABINIT gives the forces and stresses, and our own scripts fit the constants to them. Outside our DFT code they also relax the atoms, and they correct VASP's stress for its cutoff."}, "notes": ["Our DFT code strained the relaxed crystal, in r²SCAN+D3."], "values": {"bulk_modulus_in_GPa": 118, "shear_modulus_in_GPa": 58, "Young's_modulus_in_GPa": 150}, "structure": {"cell": {"a": 12.117, "b": 4.035, "c": 5.175, "beta": 105.16}, "sites": [["Ni", "2a", 0, 0, 0], ["Ni", "4i", 0.2155, 0, 0.336], ["Sn", "4i", 0.172, 0, 0.8122], ["Sn", "4i", 0.4276, 0, 0.6862]], "relaxed_in": "r²SCAN+D3", "starting_structure": "a measured one from the Crystallography Open Database"}, "notes_on_the_results": {"notes": ["Elastic constants in GPa (atoms relaxed under strains of about 2%, x along a and y in the plane of a and b): C₁₁ = 211, C₁₂ = 75.2, C₁₃ = 73.5, C₂₂ = 182, C₂₃ = 91.1, C₃₃ = 195, C₄₄ = 72.1, C₅₅ = 60.3, C₆₆ = 53.3, C₁₅ = −27.4, C₂₅ = 6.6, C₃₅ = −9.4, C₄₆ = 11.2.", "A polycrystal, by Hill's mean: bulk modulus 118 GPa, shear modulus 58.3 GPa, Young's modulus 150 GPa, Poisson's ratio 0.29."]}, "run_times": {"this_calculation": ["Our DFT code, r²SCAN+D3 relaxation in a fixed cell for the elastic constants, 8 runs (7 atoms, 3,757 k-points): from 2.0 min (4 steps) to 6.6 min (5 steps) on 16 vCPUs (AMD EPYC), summing to 35 min."]}}